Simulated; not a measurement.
{"formula": "LiScNiSn", "space_group": "F-43m", "property": "elastic stiffness", "method": {"name": "r²SCAN, from the stresses under strains of about 1% with the atoms relaxed, at 0 K", "program": "dft", "known_error": "In our tests of r²SCAN on semiconductors and insulators without moments, the bulk modulus was typically 6% from the measured one (167 crystals), and the shear modulus 4%, mostly too high (57)."}, "notes": ["The constants are the independent ones, in Voigt's notation.", "The first three moduli are a polycrystal's, as Hill's means of Reuss's and Voigt's bounds, and they give the sound speeds and the Debye temperature. The hydrostatic bulk modulus is a single crystal's, in the limit of zero pressure. The minimum conductivity is Cahill's estimate of what vibrations alone would carry in the same solid fully disordered, at high temperature, and isn't the crystal's.", "An elastically stable crystal can still have unstable vibrations.", "The values leave out spin–orbit coupling.", "The remaining notes are on the crystal's structure and ground state.", "In an intermetallic compound, boride, carbide or silicide of a transition metal, the gap in r²SCAN can be too wide as well as too narrow."], "values": {"bulk_modulus_GPa": 98.7, "shear_modulus_GPa": 71.3, "young_modulus_GPa": 172, "poisson_ratio": 0.21, "elastically_stable": true, "elastic_constants_GPa": {"C11": 170, "C12": 63.1, "C44": 86.5}, "density_g_per_cm3": 6.12, "hydrostatic_bulk_modulus_GPa": 98.7, "bulk_modulus_bounds_GPa": [98.7, 98.7], "shear_modulus_bounds_GPa": [69.4, 73.3], "universal_anisotropy_index": 0.28, "bulk_over_shear_modulus": 1.38, "young_moduli_along_x_y_z_GPa": [136, 136, 136], "linear_compressibilities_along_x_y_z_per_TPa": [3.38, 3.38, 3.38], "longitudinal_sound_speed_km_per_s": 5.62, "transverse_sound_speed_km_per_s": 3.41, "mean_sound_speed_km_per_s": 3.77, "debye_temperature_K": 450, "minimum_lattice_thermal_conductivity_W_per_m_K": 1.1}, "structure": {"cell": {"a": 6.289}, "sites": [["Li", "4a", 0, 0, 0], ["Sc", "4c", 0.25, 0.25, 0.25], ["Ni", "4b", 0.5, 0.5, 0.5], ["Sn", "4d", 0.75, 0.75, 0.75]], "relaxed_in": "r²SCAN", "starting_structure": "a calculated one from the Open Quantum Materials Database"}, "ground_state": {"method": "r²SCAN", "program": "dft", "energy_above_hull_meV_per_atom": 0, "magnetic_order": "none"}, "run_times": {"this_property": ["r²SCAN relaxation in a fixed cell for the elastic constants, 2 runs (4 atoms, 9×9×9 k-mesh, 3 steps): 17 to 25 s each on 4 vCPUs (Intel Xeon)."]}}